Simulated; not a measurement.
{"formula": "HfNiIr", "space_group": "P6_3/mmc", "property": "optical response and colour of a metal", "method": {"name": "r²SCAN", "program": "dft", "known_error": "In our tests on 21 metals, its reflectance near 633 nm missed the measured one by 4 percentage points in the median, but by 19 to 28 in copper, TiN and AuAl₂, and in an earlier test by 38 in VN."}, "notes": ["The spectrum is that of independent particles, without local fields or spin–orbit coupling. The free electrons' damping isn't calculated, but taken as 0.1 eV. The transitions between bands are smeared by 0.1 eV, and their lifetimes, which would smooth peaks and dips, are left out.", "A reflectance is a flat surface's at normal incidence, and the colour is that of its mirror reflection in daylight. They and ε are means over polarisations. The film is free-standing and has that mean ε, and the sunlight is AM1.5G. The sphere is far smaller than the wavelength, and a value for a range is a mean over photon energy. The dip is the lowest clear local minimum from 390 to 750 nm, and its place is only rough.", "The lowest plasmon is taken as the first energy at which ε₁ rises through zero with an ε₂ under 2, or under 5 if that zero is sharp. The strongest peak of energy loss can lie far higher. Over 8 eV ε₁ often grazes zero, so the plasmon can be many eV wide, and another zero could have counted. Its energy hasn't been tested against measurement."], "values": {"unscreened_plasma_energy_of_free_electrons_eV": 4.43, "least_unscreened_plasma_energy_over_polarisations_eV": 4.21, "polarisation_of_plasmon_and_onset": "along c", "lowest_plasmon_eV": 15.47, "interband_onset_eV": null, "reflectance_percent": {"450 nm": 45, "550 nm": 52, "633 nm": 51, "650 nm": 53}, "permittivity_at_633_nm": {"ε1": 3.8, "ε2": 22}, "dip_in_reflectance": {"wavelength_nm": 430, "reflectance_percent": 44}, "interband_ε2": {"0.5 eV": 45, "0.75 eV": 30, "1 eV": 16, "1.25 eV": 17, "1.5 eV": 20, "2 eV": 20, "3 eV": 15, "5 eV": 13}, "colour_CIELAB": {"L*": 77, "a*": -3, "b*": 6, "C*": 6}, "sunlight_absorbed_by_an_opaque_piece_percent": 46, "daylight_through_a_10_nm_film_percent": 22, "width_of_hyperbolic_range_eV": 0.0, "absorption_of_a_small_sphere_in_water_um2_per_um3": {"400 to 700 nm": 12, "700 to 1350 nm": 5.9}, "mean_interband_ε2_from_800_to_2500_nm": 23}, "structure": {"cell": {"a": 4.329, "c": 5.434}, "sites": [["Hf", "2c", "1/3", "2/3", 0.25], ["Ni", "2d", "1/3", "2/3", 0.75], ["Ir", "2a", 0, 0, 0]], "relaxed_in": "r²SCAN", "starting_structure": "a guess, made by putting other elements into another crystal's structure, and relaxing or resizing it with learned potentials"}, "ground_state": {"method": "r²SCAN", "program": "dft", "energy_above_hull_meV_per_atom": 2, "magnetic_order": "none"}, "notes_on_the_results": {"notes": ["The free electrons' plasma energy is 4.43 eV (4.2 across c and 4.8 along c). The plasmon is given for light polarised along c, where the crystal conducts best. That polarisation's ε₁ first rises through zero at 1.47 eV, but with an ε₂ of 12 that is too damped to count as a plasmon. The lowest zero that is sharp, or has little loss, is the plasmon at 15.47 eV.", "Up to 8 eV, the mean ε₂ of the transitions between bands has local peaks of 25 at 1.8 eV and 8.6 at 7.6 eV. For light polarised along c, the ε₂ of the transitions between bands is already over 1 at 0.3 eV, the lowest energy that is looked at, so no onset is given. A clear window, in which it stays under 1 just above the plasmon, is looked for only where the plasmon lies under 5 eV.", "At 633 nm, by axis, ε is 3.3 + 25i across c and 4.8 + 14i along c. Depending on the polarisation, it reflects 55% across c and 44% along c, a contrast of 12 points by the unrounded values.", "The absorption of a small sphere of it in water has no strong, clear peak between 0.5 and 5 eV, but rises to 41 μm² per μm³ by 5 eV. The sphere's plasmon needs ε₁ near −3.5 and a small ε₂.", "From 1.03 eV to 1.46 eV, ε₁ is negative for one polarisation and positive for another, and that is the widest of several such stretches. But to count as hyperbolic it has to be larger in size than ε₂ in both, and no such range is 0.05 eV wide. Within that stretch it comes nearest at 1.24 eV, where ε is 12 + 19i across c and −8.2 + 14i along c."]}, "run_times": {"this_property": ["r²SCAN single point with independent-particle optics (6 atoms, 800 k-points, 58 empty bands): 34 min on 4 vCPUs (AMD EPYC)."]}}